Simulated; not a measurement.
{"formula": "Au2SnF8", "space_group": "P-1", "property": "phonon spectrum", "method": {"name": "harmonic phonons by finite displacements in r²SCAN+rVV10", "program": "The DFT code for the forces and phonopy 4.13 for the interpolation, with our own scripts for the force constants and sums", "known_error": "In our tests of r²SCAN on insulators without moments, the highest optical frequency at Γ, without any longitudinal shift, was typically 1.3% from the measured one (91 crystals) and the entropy at 298 K 1.2% (62), with nine in ten within about 6 and 4%, but one soft polar mode was 30% too low."}, "notes": ["The force constants are from frozen waves at 8 distinct wavevectors, on a superlattice that is at least 10 Å across.", "The LO–TO splitting is from Born charges and ε∞ found by perturbation theory with r²SCAN.", "The optical frequencies at Γ are without the shift of the longitudinal modes.", "The sums over the modes are given whether or not the crystal survives to each temperature, and leave out anharmonicity and thermal expansion.", "An instability between the calculated wavevectors could be missed, as could a weak one to a uniform strain.", "The Debye temperature is that of a Debye spectrum with the same mean frequency, and can lie far from the usual one, which rests on the sound waves.", "Wavevectors q are in the reciprocal axes of the conventional cell.", "The values leave out spin–orbit coupling.", "The remaining notes are on the crystal's structure and ground state.", "In our tests on compounds of Rh, Ir, Pd, Pt or Au with oxygen or a halogen, the gap in r²SCAN+rVV10 was typically 30 to 50% narrower than HSE06's, which may itself be too wide.", "With spin–orbit coupling a gap in r²SCAN+rVV10 is usually too narrow, so it needn't be nearer the real one than the gap without."], "caution": "Some of these results are doubtful; see the notes after them.", "structure": {"cell": {"a": 5.031, "b": 5.659, "c": 6.012, "alpha": 93.97, "beta": 107.46, "gamma": 104.01}, "sites": [["Au", "2i", 0.244, 0.6529, 0.582], ["Sn", "1a", 0, 0, 0], ["F", "2i", 0.1958, 0.7604, 0.8882], ["F", "2i", 0.2004, 0.2379, 0.8541], ["F", "2i", 0.3128, 0.5629, 0.2979], ["F", "2i", 0.3355, 0.0833, 0.3023]], "relaxed_in": "r²SCAN+rVV10", "starting_structure": "a calculated one from the Alexandria database"}, "values": {"has_imaginary_modes": false, "highest_frequency_cm-1": 675, "optical_frequencies_at_gamma_cm-1": [68, 78, 90, 103, 126, 130, 135, 145, 147, 170, 174, 191, 198, 207, 226, 231, 244, 288, 309, 317, 328, 350, 477, 479, 529, 543, 605, 610, 613, 650], "highest_longitudinal_frequency_at_gamma_cm-1": 675, "frequencies_at_zone_boundary_cm-1": {"q = (0, 1/2, 1/2)": [29, 32, 61, 77, 79, 88, 104, 116, 121, 131, 159, 160, 178, 187, 196, 202, 210, 219, 224, 239, 282, 313, 318, 325, 357, 473, 486, 543, 558, 606, 611, 618, 655], "q = (0, 0, 1/2)": [40, 48, 49, 61, 71, 90, 105, 117, 124, 137, 145, 148, 160, 185, 188, 208, 214, 225, 239, 254, 277, 296, 328, 329, 356, 453, 527, 529, 575, 600, 613, 631, 660], "q = (0, 1/2, 0)": [40, 48, 52, 60, 67, 92, 101, 125, 134, 136, 144, 163, 169, 189, 196, 199, 223, 230, 231, 245, 280, 307, 326, 327, 359, 459, 519, 532, 566, 597, 610, 618, 661], "q = (1/2, 0, 1/2)": [44, 54, 61, 70, 76, 88, 96, 115, 122, 130, 150, 157, 158, 182, 196, 202, 203, 224, 233, 240, 287, 306, 329, 334, 355, 452, 505, 527, 558, 597, 618, 630, 660], "q = (1/2, 0, 0)": [44, 48, 52, 52, 68, 94, 108, 108, 127, 139, 149, 160, 165, 167, 176, 201, 216, 225, 232, 257, 289, 312, 320, 327, 353, 489, 497, 529, 541, 608, 609, 618, 654], "q = (1/2, 1/2, 1/2)": [45, 57, 67, 75, 80, 82, 107, 119, 122, 137, 152, 167, 170, 182, 191, 193, 203, 225, 228, 251, 283, 307, 316, 328, 357, 479, 492, 541, 548, 602, 614, 625, 650], "q = (1/2, 1/2, 0)": [48, 62, 66, 74, 79, 84, 103, 121, 128, 130, 155, 156, 178, 187, 192, 207, 208, 227, 229, 254, 287, 296, 328, 328, 359, 442, 515, 536, 559, 602, 614, 617, 652]}, "dispersion_cm-1": {"(ζ, 0, 0)": {"ζ = 0": [0, 0, 0, 68, 80, 90, 104, 126, 134, 135, 145, 147, 170, 174, 198, 201, 215, 231, 233, 246, 288, 317, 318, 328, 352, 479, 529, 531, 556, 610, 613, 617, 652], "ζ = 1/4*": [26, 31, 51, 66, 71, 94, 110, 115, 125, 141, 145, 159, 164, 176, 192, 195, 206, 232, 239, 249, 288, 306, 326, 334, 352, 458, 525, 535, 551, 607, 611, 619, 653], "ζ = 1/2": [44, 48, 52, 52, 68, 94, 108, 108, 127, 139, 149, 160, 165, 167, 176, 201, 216, 225, 232, 257, 289, 312, 320, 327, 353, 489, 497, 529, 541, 608, 609, 618, 654]}, "(0, ζ, 0)": {"ζ = 0": [0, 0, 0, 68, 78, 90, 103, 126, 130, 135, 145, 149, 174, 187, 198, 198, 215, 226, 231, 245, 288, 317, 320, 328, 355, 479, 509, 529, 565, 606, 610, 613, 661], "ζ = 1/4*": [24, 26, 37, 66, 79, 91, 103, 122, 127, 137, 152, 155, 166, 188, 196, 199, 223, 227, 231, 242, 285, 310, 324, 328, 357, 467, 515, 531, 565, 601, 610, 616, 661], "ζ = 1/2": [40, 48, 52, 60, 67, 92, 101, 125, 134, 136, 144, 163, 169, 189, 196, 199, 223, 230, 231, 245, 280, 307, 326, 327, 359, 459, 519, 532, 566, 597, 610, 618, 661]}, "(0, 0, ζ)": {"ζ = 0": [0, 0, 0, 68, 78, 90, 106, 126, 131, 135, 145, 149, 174, 174, 198, 200, 219, 227, 231, 249, 288, 309, 317, 328, 351, 479, 507, 529, 567, 610, 613, 623, 663], "ζ = 1/4*": [25, 28, 38, 69, 71, 91, 106, 118, 124, 141, 147, 153, 159, 180, 194, 206, 218, 224, 237, 248, 284, 302, 322, 329, 354, 464, 518, 530, 570, 606, 611, 628, 662], "ζ = 1/2": [40, 48, 49, 61, 71, 90, 105, 117, 124, 137, 145, 148, 160, 185, 188, 208, 214, 225, 239, 254, 277, 296, 328, 329, 356, 453, 527, 529, 575, 600, 613, 631, 660]}}, "density_of_states": {"bin_width_cm-1": 40, "percent_of_modes": [3, 12, 9, 12, 11, 11, 3, 7, 8, 0, 0, 3, 3, 5, 2, 8, 3]}, "mean_frequency_cm-1": 272, "mean_frequency_by_element_cm-1": {"Au": 135, "Sn": 208, "F": 314}, "debye_temperature_of_the_mean_frequency_K": 521, "widest_gap_cm-1": 77, "branch_groups": [{"branches": 20, "range_cm-1": [0, 257], "kinetic_energy_percent": {"F": 62, "Au": 27, "Sn": 11}}, {"branches": 1, "range_cm-1": [277, 289], "kinetic_energy_percent": {"F": 93}}, {"branches": 3, "range_cm-1": [295, 335], "kinetic_energy_percent": {"F": 87}}, {"branches": 1, "range_cm-1": [350, 365], "kinetic_energy_percent": {"F": 75, "Sn": 20}}, {"branches": 4, "range_cm-1": [442, 588], "kinetic_energy_percent": {"F": 94}}, {"branches": 4, "range_cm-1": [597, 675], "kinetic_energy_percent": {"F": 89}}], "zero_point_energy_meV_per_atom": 50.5, "vibrational_free_energy_meV_per_atom": {"50 K": 50, "100 K": 46, "200 K": 31, "298 K": 7, "600 K": -107, "1000 K": -314}, "vibrational_entropy_J_per_K_mol_atoms": {"50 K": 3.6, "100 K": 9.5, "200 K": 19.8, "298 K": 27.6, "600 K": 43.4, "1000 K": 55.7}, "isochoric_heat_capacity_J_per_K_mol_atoms": {"50 K": 5.7, "100 K": 11.6, "200 K": 17.9, "298 K": 20.9, "600 K": 23.7, "1000 K": 24.5}, "isochoric_specific_heat_at_298_K_J_per_g_K": 0.346, "mean_on_site_force_constant_N_per_m": {"Au": 397, "Sn": 525, "F": 149}, "rms_displacement_along_one_axis_at_298_K_Å": null, "rms_displacement_along_one_axis_at_0_K_Å": null, "rms_displacement_by_axis_at_298_K_Å": null}, "ground_state": {"method": "r²SCAN+rVV10", "program": "dft", "energy_above_hull_meV_per_atom": 23, "magnetic_order": "none"}, "notes_on_the_results": {"notes": ["No mode is imaginary at the wavevectors that were calculated. Between them the interpolation dips to 22i cm⁻¹ in a few modes, which is probably its own error. Calculated directly at q = (−1/5, 1/5, 1/5), where it gave 22i, the lowest mode is 23 cm⁻¹.", "The zone's boundary is listed only where a wave doubles the cell. The softest mode there has 61% of its kinetic energy on Au, 20% on F and 19% on Sn.", "The displacements are unsettled and may be far off, and the sums at 50 to 200 K are less sure than the rest, since they rest on the longest waves, which the interpolation makes too soft.", "The dispersion's lines are in the reciprocal axes of the conventional cell, and run from Γ up to the wave that doubles the primitive cell. A point with * is interpolated, which is least sure for the lowest branches, and can make a real mode imaginary. At ζ = 0 the longitudinal modes have their shift for that direction. Here the interpolation may well make the lowest modes too soft."]}, "run_times": {"this_property": ["r²SCAN+rVV10 single point, 181 runs: from 7 s (11 atoms, 144 k-points) to 52 s (55 atoms, 36 k-points) on 16 vCPUs (AMD EPYC), summing to 51 min.", "r²SCAN DFPT permittivity and Born charges with their ground state (11 atoms, 96 k-points, further k-points of its own for the field's response): 29 s on 16 vCPUs (AMD EPYC).", "phonopy, phonon spectrum and thermal properties from given force constants (11 atoms): 5 s on 4 vCPUs (AMD EPYC).", "phonopy, phonon density of states from given force constants (11 atoms): 3 s on 4 vCPUs (AMD EPYC).", "phonopy, phonon dispersion from given force constants (11 atoms): 2 s on 4 vCPUs (AMD EPYC).", "Together these used 14 vCPU-hours."]}}